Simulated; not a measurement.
{"formula": "Rb2GeBr2F4", "space_group": "I4/mmm", "property": "Bader charges", "method": {"name": "r²SCAN+rVV10, with Bader's analysis of the density", "program": "our DFT code", "known_error": "In our tests on over 100 crystals, our DFT code's and VASP's mean charges of an element differed by 0.01 e in the median, and by about 0.3 e at most, in perchlorates, where our DFT code's match a calculation with all the electrons."}, "notes": ["A Bader charge is not an oxidation state: in a salt it's usually smaller, and in an alloy it also counts how the atoms share the space.", "Our own script averages the atoms' charges, and gives any maximum of the density on a bond between two like atoms of a non-metal or metalloid to those atoms.", "The remaining notes are on the crystal's structure and ground state.", "The gap of a halide in r²SCAN+rVV10 is typically 25 to 35% too narrow, by our tests."], "structure": {"cell": {"a": 7.005, "c": 8.838}, "sites": [["Rb", "4d", 0, 0.5, 0.25], ["Ge", "2a", 0, 0, 0], ["Br", "4e", 0, 0, 0.2809], ["F", "8i", 0.257, 0, 0]], "relaxed_in": "r²SCAN+rVV10", "starting_structure": "a calculated one, made by putting other elements into a structure from the Materials Project or the Crystallography Open Database and relaxing it with the learned potential PET-OMat"}, "values": {"mean_charges_e": {"Rb": 0.89, "Ge": 2.48, "Br": -0.6, "F": -0.76}, "mean_basin_volumes_Å3": {"Rb": 27.1, "Ge": 6.8, "Br": 41.6, "F": 16.6}}, "ground_state": {"method": "r²SCAN+rVV10", "program": "our DFT code", "energy_above_hull_meV_per_atom": 41, "magnetic_order": "none"}, "notes_on_the_results": {"notes": ["The basins leave out 3% of the cell, where the density is under 0.001 electrons per bohr³."]}, "run_times": {"this_property": ["Our DFT code, r²SCAN+rVV10 single point with Bader charges (9 atoms, 192 k-points): 26 s on 4 vCPUs (Intel Xeon)."]}}